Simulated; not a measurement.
{"formula": "Tl2Cu3RhF12", "space_group": "C2/m", "property": "Bader charges", "method": {"name": "r²SCAN+U (U = 3 eV on Cu), with Bader's analysis of the density", "program": "our DFT code", "known_error": "In our tests on over 100 crystals, our DFT code's and VASP's mean charges of an element differed by 0.01 e in the median, and by about 0.3 e at most, in perchlorates, where our DFT code's match a calculation with all the electrons."}, "notes": ["Sites are numbered by element in the order of the structure's list, and are given only where an element's atoms differ by 0.05 e or more.", "A Bader charge is not an oxidation state: in a salt it's usually smaller, and in an alloy it also counts how the atoms share the space.", "Our own script averages the atoms' charges, and gives any maximum of the density on a bond between two like atoms of a non-metal or metalloid to those atoms.", "The values leave out spin–orbit coupling.", "The remaining notes are on the crystal's structure and ground state.", "The magnetic orders were compared without spin–orbit coupling, which is strong on Rh, and can change which is lowest.", "r²SCAN+U can choose the wrong magnetic order, or give one to a crystal that really has none.", "Where Cu is beyond divalent, the gap and the moments can be false: r²SCAN with a U gave both to LaCuO₃, whose films are paramagnetic metals (Wang et al., arXiv:2504.07369, 2025)."], "caution": "The crystal's structure or ground state is in some doubt; see the notes after the results.", "structure": {"cell": {"a": 12.157, "b": 7.09, "c": 7.796, "beta": 122.4}, "sites": [["Tl", "4i", 0.3619, 0, 0.697], ["Cu", "2a", 0, 0, 0], ["Cu", "4e", 0.25, 0.25, 0], ["Rh", "2c", 0, 0, 0.5], ["F", "4i", 0.077, 0, 0.3353], ["F", "4i", 0.3188, 0, 0.0479], ["F", "8j", 0.1242, 0.1894, 0.6596], ["F", "8j", 0.1243, 0.1951, 0.0664]], "relaxed_in": "r²SCAN+U (U = 3 eV on Cu)", "starting_structure": "a calculated one from the Alexandria database"}, "values": {"mean_charges_e": {"Tl": 0.92, "Cu": 1.46, "Rh": 2.01, "F": -0.68}, "charges_of_unlike_sites_e": {"F1": -0.67, "F2": -0.73, "F3": -0.63, "F4": -0.73}, "mean_basin_volumes_Å3": {"Tl": 33.9, "Cu": 9.0, "Rh": 10.6, "F": 14.4}}, "ground_state": {"method": "r²SCAN+U", "program": "our DFT code", "energy_above_hull_meV_per_atom": 26, "magnetic_order": "ferrimagnetic"}, "notes_on_the_results": {"notes": ["The basins leave out 2% of the cell, where the density is under 0.001 electrons per bohr³.", "The remaining notes are on the crystal's structure and ground state.", "The crystal's relaxation began in space group R-3m with 18 atoms in the primitive cell, and didn't keep that symmetry.", "The crystal has moments on Rh, which has no U, and in our tests on such compounds the gap in r²SCAN+U was typically a third of HSE06's."]}, "run_times": {"this_property": ["Our DFT code, r²SCAN+U single point with Bader charges (18 atoms, 200 k-points, spin-polarised): 91 s on 16 vCPUs (Intel Xeon)."]}}